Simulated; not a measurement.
{"formula": "C", "space_group": "Fmmm", "property": "plasma frequency and Fermi velocity", "method": {"name": "r²SCAN+rVV10", "program": "The DFT code and BoltzTraP2 26.3.1", "known_error": "In our tests on 28 metals, its plasma frequencies missed the measured ones by 13% in the median and were mostly too high, most of all in the magnets Fe and FeSn, at 1.7 and 2.6 times the measured."}, "caution": "Some of these results are doubtful; see the notes after them.", "structure": {"cell": {"a": 2.456, "b": 4.251, "c": 6.738}, "sites": [["C", "8h", 0, 0.1667, 0]], "relaxed_in": "r²SCAN+rVV10", "starting_structure": "a calculated one from the Alexandria database"}, "values": {"plasma_frequency_eV": null, "rms_fermi_velocity_1e5_m_per_s": null, "resistivity_times_mean_free_path_1e-16_ohm_m2": null}, "ground_state": {"method": "r²SCAN+rVV10", "program": "dft", "energy_above_hull_meV_per_atom": 0, "magnetic_order": "none"}, "notes_on_the_results": {"notes": ["BoltzTraP2 interpolated the bands from 15136 irreducible k-points. The sums over the Fermi surface are at 300 K, without spin–orbit coupling. The plasma frequency is Drude's, unscreened. All electrons are taken to have one mean free path λ, which isn't calculated. Correlations that make electrons heavier are left out. The figures below failed a check, so they are only a guide, and aren't given as values.", "The plasma frequency is 1.63 eV along b, 1.58 along a and 0.39 along c, with a root mean square of 1.33. The root-mean-square velocity is 8.72 × 10⁵ m/s. On their own k-mesh, these sums have 0.008 states per eV and atom at the Fermi level.", "The resistivity times λ is 164 × 10⁻¹⁶ Ω m² along b, 177 along a and 2400 along c, with a harmonic mean of 246. A product of over 999 isn't given as a value, since it is only rough, and the k-mesh's noise can make it far too low.", "With under 0.02 states per eV and atom at the Fermi level the sums are unsure, since the k-meshes may miss or misjudge such small pockets of carriers.", "These figures aren't settled: between the two densest k-meshes that were used, the lowest, the middle and the highest plasma frequency differ by 0.03, 0.12 and 0.10 eV, and their root mean square by 7%.", "The remaining notes are on the crystal's structure and ground state.", "The crystal's relaxation moved far from the starting structure."]}, "run_times": {"this_property": ["r²SCAN+rVV10 single point with band energies, 5 runs (2 atoms, 2,400 k-points): from 6 s (bands at 320 k-points) to 9 s (bands at 1,791 k-points) on 4 vCPUs (AMD EPYC), summing to 35 s.", "r²SCAN+rVV10 single point with band energies, 4 runs (2 atoms, 2,400 k-points): from 6 s (bands at 5,045 k-points) to 9 s (bands at 5,207 k-points) on 16 vCPUs (AMD EPYC), summing to 29 s.", "BoltzTraP2, band interpolation and Boltzmann transport, 2 runs (2 atoms, 2 bands): 9 s (660 irreducible k-points) and 24 s (1,791 irreducible k-points) on 4 vCPUs (AMD EPYC).", "BoltzTraP2, band interpolation and Boltzmann transport, 2 runs (2 atoms, 2 bands): 2.0 min (5,207 irreducible k-points) and 15 min (15,136 irreducible k-points) on 32 vCPUs.", "Together these used 9.1 vCPU-hours."]}}